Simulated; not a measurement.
{"formula": "Sc4ZrN5", "space_group": "Immm", "property": "surface energy and work function", "of": {"face": "(0 1 1)", "terminations": ["half a plane of Sc, with N at 0.42 Å, Sc at 0.85 Å, N at 1.29 Å and Zr at 1.73 Å beneath it as cut", "half a plane of Sc, with N at 0.44 Å, Sc at 0.89 Å, N at 1.31 Å, Sc at 1.74 Å, N at 2.18 Å and Zr at 2.61 Å beneath it as cut"]}, "method": {"name": "r²SCAN on a slab", "program": "dft", "known_error": "In our r²SCAN tests, work functions were 0.2 eV too low on average and up to 0.7 (37 faces of 16 crystals), and five elements' mean surface energies within 21% of measurement; compounds' are untested."}, "notes": ["The surface stress is rough: in our test on one face of a metal, it went from 0.8 to 1.9 N/m with the mesh and the thickness.", "The cut leaves half of one plane on each side, and a face that ends in a whole plane can have very different values.", "The cut breaks 30.2 Sc–Sc (3.14 to 3.27 Å), 22.6 Sc–N (2.23 to 2.28 Å), 15.1 Sc–Zr (3.21 Å) and 3.8 Zr–N (2.25 Å) bonds per nm², for the two new faces together.", "The slab's two sides differ, so its energy and stress are their means, and any pair of numbers is in the order of the terminations.", "The slab is bare and stoichiometric. A learned potential (PET-OMat) chose its cut and starting positions, from which r²SCAN relaxed it, with its middle held. A reconstruction may have been missed, and no other thickness was tried."], "values": {"mean_surface_energy_J_per_m2": 2.17, "work_function_eV": [2.12, 1.79], "mean_tensile_surface_stress_averaged_over_directions_N_per_m": 1.0, "outer_atoms_move_out_from_slab_middle_A": [{"Sc": -0.05}, {"Sc": -0.04}]}, "structure": {"cell": {"a": 3.193, "b": 4.508, "c": 15.97}, "sites": [["Sc", "4i", 0, 0, 0.2013], ["Sc", "4i", 0, 0, 0.3977], ["Zr", "2a", 0, 0, 0], ["N", "2d", 0.5, 0, 0.5], ["N", "4j", 0.5, 0, 0.0994], ["N", "4j", 0.5, 0, 0.2999]], "relaxed_in": "r²SCAN", "starting_structure": "a calculated one from the Alexandria database", "slab": {"atoms": 60, "thickness_A": 13.0, "surface_cell": {"a": 6.39, "b": 8.45, "gamma": 79.1}}}, "ground_state": {"method": "r²SCAN", "program": "dft", "energy_above_hull_meV_per_atom": 4, "magnetic_order": "none"}, "notes_on_the_results": {"notes": ["Another cut of this face gives 2.28 J/m², as the mean of its two sides.", "Another cut of this face gives 2.18 J/m², as the mean of its two sides.", "Another cut of this face gives 2.09 J/m²."]}, "run_times": {"this_property": ["The learned potential PET-OMat, first guess at the structure, which DFT may not use (10 atoms): 11 s on 4 vCPUs (Intel Xeon).", "The learned potential PET-OMat, screening and relaxations of candidate slabs, 3 runs (at most 112 atoms): from 32 s (1 face) to 2.1 min (14 faces) on 16 vCPUs, summing to 3.3 min.", "r²SCAN relaxation in a fixed cell, 6 runs (cell with vacuum): from 19 s (40 atoms, 48 k-points, 6 steps) to 2.4 min (60 atoms, 30 k-points, 6 steps) on 16 vCPUs, summing to 8.7 min.", "r²SCAN single point, 2 runs: 1.9 min (10 atoms, 1,972 k-points) and 3.4 min (50 atoms, 68 k-points, cell with vacuum) on 4 vCPUs (Intel Xeon).", "r²SCAN single point, 8 runs: from 21 s (40 atoms, 108 k-points, cell with vacuum) to 1.9 min (60 atoms, 63 k-points, cell with vacuum) on 16 vCPUs, summing to 10 min.", "Together these used 6.2 vCPU-hours.", "These runs were for 6 cuts of its faces together."]}}